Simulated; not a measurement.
{"formula": "WFeRuZn", "space_group": "F-43m", "property": "optical response and colour of a metal", "method": {"name": "r²SCAN", "program": "dft", "known_error": "In our tests on 21 metals, its reflectance near 633 nm missed the measured one by 4 percentage points in the median, but by 19 to 28 in copper, TiN and AuAl₂, and in an earlier test by 38 in VN."}, "notes": ["The spectrum is that of independent particles, without local fields or spin–orbit coupling. The free electrons' damping isn't calculated, but taken as 0.1 eV. The transitions between bands are smeared by 0.1 eV, and their lifetimes, which would smooth peaks and dips, are left out.", "A reflectance is a flat surface's at normal incidence, and the colour is that of its mirror reflection in daylight. They and ε are means over polarisations. The film is free-standing and has that mean ε, and the sunlight is AM1.5G. The sphere is far smaller than the wavelength, and a value for a range is a mean over photon energy. The dip is the lowest clear local minimum from 390 to 750 nm, and its place is only rough.", "These are the figures of the magnetic order that is given, and can change much with that order. The plasma energy and colour can be far off if the moments are false. Its magnetic order, with its orbitals, has less symmetry than the structure, and so adds to any difference between polarisations. Domains, or warmth, would average that part out.", "The lowest plasmon is taken as the first energy at which ε₁ rises through zero with an ε₂ under 2, or under 5 if that zero is sharp. The strongest peak of energy loss can lie far higher. Over 8 eV ε₁ often grazes zero, so the plasmon can be many eV wide, and another zero could have counted. Its energy hasn't been tested against measurement.", "The remaining notes are on the crystal's structure and ground state.", "r²SCAN puts the magnetic metals Cr, Fe and Co too low in energy beside many of their compounds, so one that has been made can seem unstable, most of all where that element is among its competing phases.", "r²SCAN can give a metal moments that are too large, or that the real one lacks, and can choose the wrong order."], "caution": "The crystal's structure or ground state is in some doubt; see the notes after the results.", "values": {"unscreened_plasma_energy_of_free_electrons_eV": 2.28, "lowest_plasmon_eV": 16.45, "interband_onset_eV": null, "reflectance_percent": {"450 nm": 58, "550 nm": 54, "633 nm": 54, "650 nm": 54}, "permittivity_at_633_nm": {"ε1": 9.4, "ε2": 26}, "dip_in_reflectance": {"wavelength_nm": 570, "reflectance_percent": 53}, "interband_ε2": {"0.5 eV": 61, "0.75 eV": 55, "1 eV": 46, "1.25 eV": 36, "1.5 eV": 33, "2 eV": 26, "3 eV": 29, "5 eV": 11}, "colour_CIELAB": {"L*": 79, "a*": 1, "b*": -4, "C*": 4}, "sunlight_absorbed_by_an_opaque_piece_percent": 41, "daylight_through_a_10_nm_film_percent": 16, "width_of_hyperbolic_range_eV": null, "absorption_of_a_small_sphere_in_water_um2_per_um3": {"400 to 700 nm": 8.1, "700 to 1350 nm": 3.7}, "mean_interband_ε2_from_800_to_2500_nm": 45}, "structure": {"cell": {"a": 6.007}, "sites": [["W", "4a", 0, 0, 0], ["Fe", "4c", 0.25, 0.25, 0.25], ["Ru", "4d", 0.75, 0.75, 0.75], ["Zn", "4b", 0.5, 0.5, 0.5]], "relaxed_in": "r²SCAN", "starting_structure": "a calculated one from the Open Quantum Materials Database"}, "ground_state": {"method": "r²SCAN", "program": "dft", "energy_above_hull_meV_per_atom": 150, "magnetic_order": "antiferromagnetic"}, "notes_on_the_results": {"notes": ["The mean ε₁ first rises through zero at 0.14 eV, but with an ε₂ of 260 that is too damped to count as a plasmon. The lowest zero that is sharp, or has little loss, is the plasmon at 16.45 eV.", "The mean ε₂ of the transitions between bands is already over 1 at 0.3 eV, the lowest energy that is looked at, so no onset is given. A clear window, in which it stays under 1 just above the plasmon, is looked for only where the plasmon lies under 5 eV.", "The absorption of a small sphere of it in water has no strong, clear peak between 0.5 and 5 eV, but rises to 51 μm² per μm³ by 5 eV. The sphere's plasmon needs ε₁ near −3.5 and a small ε₂.", "From 0.3 eV, the lowest energy that is looked at, to 0.49 eV, ε₁ is negative for one polarisation and positive for another, and that is the widest of several such stretches. But to count as hyperbolic it has to be larger in size than ε₂ in both, and no such range is 0.05 eV wide. Within that stretch it comes nearest at 0.43 eV, where ε is −13 + 76i along a and 16 + 91i along c.", "The order of its spins splits polarisations that the structure makes alike, so its contrast between polarisations and any hyperbolic range may owe something to that order, and aren't given as values.", "The remaining notes are on the crystal's structure and ground state.", "In its magnetic order, a distortion strains the crystal by up to 0.6%, which is averaged out in the structure that is given."]}, "run_times": {"this_property": ["r²SCAN single point with independent-particle optics (8 atoms, 768 k-points, 384-point k-mesh for the optics, 125 bands, k·p interpolation between the k-points, spin-polarised): 2.3 min on 4 vCPUs (AMD EPYC)."]}}